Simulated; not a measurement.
{"property": "binding energies and charge levels of a defect pair", "host": "bulk 2H-WS₂", "formula": "WS2", "space_group": "P6_3/mmc", "defect": "N on a site of S next to an interstitial H", "symbol": "N_S–H_i", "method": "The defects' values and the gaps are calculated by DFT, and not measured. The main ones are the hybrid HSE06's, with r²SCAN's beside them where those were obtained. The program is the DFT code, a plane-wave PAW code, at 420 eV, with one mean-value k-point in each supercell. In every functional the cell is held at the measured lattice, and the host's sites and the distances between them are r²SCAN's. At each charge r²SCAN relaxed many starts in the small cell (sites, bonds made or broken, spins and random moves), and the best of those in the main cell. HSE06 then relaxed the best few at the charges that might be stable, with further starts where a carrier might settle on one atom. Charged cells have Kumagai and Oba's correction (Phys. Rev. B 89, 195205), by our own code, with the static permittivity. Band edges are the perfect crystal's in the same functional, a hybrid's from a coarse mesh plus r²SCAN's change to a fine one, and they aren't shifted to the measured gap. As a check of the size, r²SCAN's lowest structures were relaxed again in the large cell. There is no spin–orbit coupling, dispersion term or vibrational energy. Each run's spin is collinear and fixed. Open shells with no net spin were tried only on dangling bonds in a covalent crystal, or where some moments had turned over by themselves. Holes on separate anions were mostly tried only with parallel spins, so their net spin is undecided.", "known_error": "Against 60 measured levels of pairs, most of them in Si and none a deep one in an oxide, this method's HSE06 missed by 0.09 eV on average and by at most 0.42, so close levels or spins may be in the wrong order, and 14 of the 60 came out metastable or at or beyond a band's edge. Against 18 measured binding energies HSE06 missed by 0.21 eV on average and by at most 0.74, nearly always binding too strongly. Other functionals' values weren't checked against measurements. Levels in wide-gap oxides and nitrides are probably less sure, since they move with the share of exact exchange. The large cell moved about 95% of r²SCAN's levels and bindings by 0.09 eV or less, though it tends to move a layered host's further. Searching 61 defects again, with three times the random moves, found a lower state in HSE06 for 5 of them, by 0.2 to 0.5 eV, and at 7 of 183 stable charges.", "definitions": "The two parts are nearest neighbours of their kinds of site, and an interstitial lies beside its partner or on an atom beside it. A binding energy is the separate parts' energy less the pair's, so it's positive where they attract. At a fixed charge the parts share it in the cheapest way that their counted states allow, which may leave a hole (h⁺) or an electron (e⁻) to the crystal. At a given Fermi level each has its own stable charge, and electrons come and go at that level. A neutral defect is the lowest of its neutral state and its charged ones with their carriers given to the crystal, at the band's edge or self-trapped. Each charge has the lowest sites, shape and spin that were found for it, so a level may join states on unlike sites. Levels are thermodynamic. Stable charges, structures and unlabelled values are HSE06's. A level at or just beyond an edge is of a localised state, and may lie inside the real gap, above all where HSE06's is too narrow. Another functional's values are for the same charges, from its own valence band, and may lie outside its own gap. They're left out where no such state was obtained in it, or its lowest isn't counted. A state isn't counted if a carrier has over 30% of its weight spread on the far half of the atoms, so shallow, hydrogen-like levels are missing, and such a donor or acceptor shows as charged across the gap. Nor is one in which the host breaks down at an extreme charge, by joining its anions with more holes than the parts bring or by further atoms leaving their sites, though most that have a milder charge's shape do count, as do most pairs with v_O at +2. Such states weren't searched in full. A state's energy is its cell's less the perfect cell's, with its electrons exchanged at the valence band's top and no reservoir for its atoms. Its nearest atoms are in Å from its middle. An atom's moment is the spin in its share of the cell, which can be a neighbour's dangling bond's. A small v is a vacancy.", "notes_with_values_in_HSE06_unless_they_name_another_method": [], "band_gap_eV": {"HSE06": 1.51, "r2SCAN": 1.09}, "binding_energies": {"at_fixed_charge": [{"reaction": "N_S(-1) + H_i(+1) → N_S–H_i(0)", "binding_eV": {"HSE06": 3.01, "r2SCAN": 2.82, "r2SCAN_in_the_large_cell": 2.78}}], "by_fermi_level_in_HSE06": [{"fermi_level": "the valence band's top", "reaction": "N_S(0) + H_i(+1) + e⁻ → N_S–H_i(0)", "binding_eV": {"HSE06": 2.79}}, {"fermi_level": "mid-gap", "reaction": "N_S(-1) + H_i(+1) → N_S–H_i(0)", "binding_eV": {"HSE06": 3.01}}, {"fermi_level": "the conduction band's bottom", "reaction": "N_S(-1) + H_i(-1) → N_S–H_i(0) + 2 e⁻", "binding_eV": {"HSE06": 2.19}}], "between_neutral_defects_in_HSE06": {"binding_eV": {"HSE06": 3.81}, "with_their_carriers_in_the_crystal": []}}, "stable_charges_in_HSE06": [0], "charge_transition_levels": [], "parts_alone": {"N_S": {"stable_charges_in_HSE06": [0, -1], "charge_transition_levels": [{"transition": "(0/-1)", "above_valence_band_eV": {"HSE06": 0.22, "r2SCAN": 0.11, "r2SCAN_in_the_large_cell": 0.11}, "below_conduction_band_in_HSE06_eV": 1.29}]}, "H_i": {"stable_charges_in_HSE06": [1, 0, -1], "charge_transition_levels": [{"transition": "(+1/0)", "above_valence_band_eV": {"HSE06": 1.02, "r2SCAN": 0.81, "r2SCAN_in_the_large_cell": 0.83}, "below_conduction_band_in_HSE06_eV": 0.49}, {"transition": "(0/-1)", "above_valence_band_eV": {"HSE06": 1.18, "r2SCAN": 0.89, "r2SCAN_in_the_large_cell": 0.88}, "below_conduction_band_in_HSE06_eV": 0.33}]}}, "states": [{"method": "HSE06", "charge": 0, "stable_for_fermi_levels_eV": [0.0, 1.51], "net_spin_μB": 0, "structure": "One N lies 0.50 Å from a 3-fold site of S, with 1 H at 1.01 Å, 3 W at 2.09 Å and 1 S at 2.71 Å. One H lies between the sites, with 1 N at 1.01 Å, 3 W at 2.76 Å and 8 S at 3.11 to 3.15 Å. Those two atoms are 1.01 Å apart.", "energy_eV": {"HSE06": 502.856}, "of_which_Kumagai_Oba_correction_eV": 0, "nearest_atoms": ["N 0.00 0.00 -0.51", "H 0.00 0.00 0.51", "W 1.54 0.89 -1.61", "W 0.00 -1.77 -1.61", "W -1.54 0.89 -1.61", "S 0.00 0.00 -3.21", "S -1.57 0.91 3.04", "S 0.01 -1.82 3.04", "S 1.58 0.91 3.03", "S -1.55 -2.69 -0.02", "S -3.10 0.00 -0.02", "S 3.10 0.00 -0.03", "S 1.55 2.69 -0.03", "S -1.55 2.69 -0.03", "S 1.55 -2.69 -0.03"]}], "search": {"charges_tried": [-2, -1, 0, 1, 2], "r2SCAN_relaxations_in_the_small_cell": 247, "r2SCAN_relaxations_in_the_main_cell": 11, "HSE06_relaxations": 1}, "host_crystal": {"lattice": "measured (Schutte et al., Journal of Solid State Chemistry, 1987, doi:10.1016/0022-4596(87)90057-0), with the atoms relaxed in r²SCAN", "primitive_cell_Å": ["3.1530 0.0000 0.0000", "-1.5765 2.7306 0.0000", "0.0000 0.0000 12.3230"], "atoms_Å": ["W 0.0000 1.8204 3.0808", "W 1.5765 0.9102 9.2423", "S 0.0000 1.8204 7.6779", "S 1.5765 0.9102 4.6451", "S 1.5765 0.9102 1.5164", "S 0.0000 1.8204 10.8066"], "static_permittivity_in_r2SCAN_xx_yy_zz": [13.4, 13.4, 5.8], "supercells": {"small": {"atoms": 72, "nearest_image_Å": 10.9}, "main": {"atoms": 120, "nearest_image_Å": 12.6, "matrix": [[0, -4, 0], [1, 0, 1], [-5, -3, 0]], "k_point": [0.23, 0.27, 0.25]}, "large": {"atoms": 240, "nearest_image_Å": 17.6}}}, "run_times": ["search of many r²SCAN relaxations, four at a time, in the small cell, 9 runs (72 to 73 atoms): 766 to 1,687 s each on 16 vCPUs (AMD EPYC).", "r²SCAN relaxation, in the main cell, 12 runs: 48 to 153 s each on 8 vCPUs (AMD EPYC, Intel Xeon).", "HSE06 band edges, in the primitive cell (6 atoms): 13 s on 32 vCPUs (AMD EPYC).", "r²SCAN band edges, in the primitive cell, 2 runs (6 atoms): 6 to 11 s each on 32 vCPUs (AMD EPYC).", "HSE06 relaxation, in the main cell, 2 runs: 6 to 7 s each on one H100.", "r²SCAN relaxation, in the large cell, 2 runs: 4 to 5 s each on one H100."]}